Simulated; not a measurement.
{"formula": "Ti5Si2As2", "space_group": "Cmce", "property": "relaxed structure and formation energy", "method": {"name": "r²SCAN", "program": "dft", "known_error": "On compounds other than oxides and halides in our tests, it missed measured formation enthalpies by 0.06 eV per atom and volumes by 1.6% on average. Its competing phases and elements may have used any of our builds. Put on one zero, their energies agreed within 0.13 meV per atom in nine of ten, but about one magnetic run in fifty ended in another state."}, "notes": ["A learned potential took the relaxation's first steps, and DFT finished it. No distortion of lower symmetry was looked for, except any that an order of spins or orbitals brings, so the crystal may be unstable against one.", "The hull is built from a list of measured and predicted phases of these elements, in the same method. Most of those were relaxed by a learned potential and then loosely by DFT, which in a few left the potential's cell as it was.", "In our tests the cohesive energies of 22 transition metals missed by 0.4 eV per atom on average, and a compound carries its elements' errors in proportion.", "The states at the Fermi level are averaged over about 0.1 eV.", "A label such as Ti1 counts that element's sites, in the structure's order.", "The formation energy is relative to ω-Ti (lower in r²SCAN than its usual form), diamond Si and black As (not its usual form).", "Our list of phases has no other structure of this formula, so none was compared."], "structure": {"cell": {"a": 12.75, "b": 6.699, "c": 6.624}, "sites": [["Ti", "4a", 0, 0, 0], ["Ti", "16g", 0.1337, 0.1641, 0.3344], ["Si", "8f", 0, 0.1287, 0.6273], ["As", "8d", 0.2034, 0, 0]], "relaxed_in": "r²SCAN", "before_relaxation": {"source": "a calculated one from the Alexandria database", "space_group": "Cmce", "cell": {"a": 12.796, "b": 6.714, "c": 6.641}, "sites": [["Ti", "4a", 0, 0, 0], ["Ti", "16g", 0.1338, 0.1646, 0.3339], ["Si", "8f", 0, 0.1289, 0.6275], ["As", "8d", 0.2038, 0, 0]]}}, "values": {"formation_energy_eV_per_atom": -0.974, "energy_above_hull_meV_per_atom": 0, "cohesive_energy_eV_per_atom": 5.25, "band_gap_eV": 0.0, "states_at_fermi_level_per_eV_per_atom": 0.34, "unenhanced_sommerfeld_coefficient_mJ_per_K2_per_mol_of_atoms": 0.79, "density_g_per_cm3": 5.23, "volume_Å3_per_atom": 15.72, "magnetic_order": "none", "dimensions_of_bonding": 3, "is_polar": false, "nearest_neighbours_Å": {"Si–Si": 2.41, "Ti–As": 2.59, "Ti–Si": 2.59}, "neighbours": {"Ti1": "2 As at 2.59 Å, 4 Si (2 at 2.62 and 2 at 2.63 Å) and 8 Ti (4 at 3.00 and 4 at 3.03 Å)", "Ti2": "3 Si (2 at 2.59 and 1 at 2.61 Å), 3 As (1 at 2.59, 1 at 2.63 and 1 at 2.66 Å) and 4 Ti at 3.00 to 3.17 Å", "Si": "1 Si at 2.41 Å and 8 Ti at 2.59 to 2.63 Å", "As": "7 Ti (3 at 2.59, 2 at 2.63 and 2 at 2.66 Å)"}, "lowest_mixture_of_other_formulas": [{"formula": "Ti5Si4", "space_group": "P4_12_12", "share_of_atoms": 0.5, "formation_energy_eV_per_atom": -0.819, "structure_is_from": "the Materials Project"}, {"formula": "Ti3As2", "space_group": "Pnma", "share_of_atoms": 0.278, "formation_energy_eV_per_atom": -1.021, "structure_is_by_analogy": true}, {"formula": "TiAs", "space_group": "P6_3/mmc", "share_of_atoms": 0.222, "formation_energy_eV_per_atom": -1.06, "structure_is_from": "the Materials Project"}], "energy_above_that_mixture_meV_per_atom": -45}, "notes_on_the_results": {"notes": ["Through its 2 As, Ti1 shares corners with 12 Ti (Ti–As–Ti 70 to 143°). Through its 3 As, Ti2 shares edges with 2 Ti, and corners with 14 Ti (Ti–As–Ti 70 to 144°). That count leaves out Si.", "The relaxed crystal is itself among the listed phases, one from Alexandria.", "No lower state came from starting with parallel spins."]}, "run_times": {"relaxation_and_ground_state": ["The learned potential PET-MAD, first guess at the structure, which DFT may not use (18 atoms): 9 s on 4 vCPUs (AMD EPYC).", "r²SCAN single point, 2 runs (18 atoms): 16 s (128 k-points, light settings) and 24 s (36 k-points, spin-polarised) on 4 vCPUs (AMD EPYC).", "r²SCAN single point, 3 runs (18 atoms): from 13 s (128 k-points, spin-polarised, light settings) to 14 s (320 k-points) on 16 vCPUs (AMD EPYC), summing to 41 s.", "r²SCAN relaxation (18 atoms, 128 k-points, 5 steps): 15 s on 16 vCPUs (AMD EPYC).", "r²SCAN single point with band energies (18 atoms, 144 k-points, bands at 137 k-points): 18 s on 16 vCPUs (AMD EPYC).", "Together these used 23 vCPU-minutes."]}}